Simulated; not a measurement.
{"formula": "ScSn", "space_group": "Cmcm", "property": "orbital make-up of the electronic states", "method": {"name": "r²SCAN, with Löwdin's projections of the states", "program": "our DFT code", "known_error": "In our tests on 61 crystals, our DFT code and VASP agreed within 0.05 eV on a centre and 1 point on a share nine times in ten, but another choice of orbitals often changes a share by 10 to 60% of itself, and typically moves a centre by 0.1 eV, or by 0.3 for an early metal's d and 0.7 for a metal's p."}, "notes": ["Our DFT code projects the states on free atoms' orbitals, made orthogonal by Löwdin's method, and our own script averages over energy, so counts and shares are approximate.", "A shell's centre is the mean energy of the middle 80% of its filled states, over all its element's atoms, and its marks are the means around their 10% and 90% points. Its count includes its share of the bonds, so a formally empty shell has one too.", "Energies are from the Fermi level, and states are counted down to −17 eV. A shell may have gaps between its marks, so its centre is a mean and needn't be a level. Weight in a distant band can pull a mark far out, and the centre too.", "Densities of states are of both spins, and are converged to about 5%, except beside narrow peaks and in dips. Those at the Fermi level are averaged over about 0.1 eV, so beside a steep edge they take in its tail.", "The rest of the states lies in shells that aren't named, such as most elements' outer s, or in no orbital, as between the atoms. Most metals' empty p shells aren't projected on, so their neighbours' counts and shares take in part of that weight.", "The d shell of Sc is wide enough to take in part of the neighbours' states, so its weight in the filled states and at the Fermi level can be too high.", "These states are calculated without spin–orbit coupling, which would split Sn 5p."], "values": {"filled_shells": {"Sc 3d": {"electrons_per_atom": 1.9, "centre_eV": -1.55, "lower_mark_eV": -5.2, "upper_mark_eV": -0.2}, "Sn 5s": {"electrons_per_atom": 1.4, "centre_eV": -7.72, "lower_mark_eV": -9.7, "upper_mark_eV": -4.5}, "Sn 5p": {"electrons_per_atom": 3.1, "centre_eV": -2.63, "lower_mark_eV": -5.8, "upper_mark_eV": -0.9}}, "states_at_the_fermi_level_per_eV_per_atom": 0.57, "mean_states_per_eV_per_atom_in_ranges_from_the_fermi_level": {"−1.5 to 0 eV": 0.55, "−0.3 to 0 eV": 0.58, "0 to 0.3 eV": 0.52, "0 to 1.5 eV": 0.64}, "shares_at_the_fermi_level_percent": {"Sc 3d": 73, "Sn 5p": 22, "the rest": 4}, "states_at_the_fermi_level_per_eV_per_atom_of_its_element": {"Sc 3d": 0.83, "Sn 5s": 0.005, "Sn 5p": 0.26}}, "structure": {"cell": {"a": 4.251, "b": 10.821, "c": 4.129}, "sites": [["Sc", "4c", 0, 0.1292, 0.25], ["Sn", "4c", 0, 0.4004, 0.25]], "relaxed_in": "r²SCAN", "starting_structure": "a calculated one from the Open Quantum Materials Database"}, "ground_state": {"method": "r²SCAN", "program": "our DFT code", "energy_above_hull_meV_per_atom": 35, "magnetic_order": "none"}, "notes_on_the_results": {"notes": ["Within 1.5 eV of the Fermi level the density of states, per eV and atom and averaged over about 0.1 eV, is highest (1.11) at +1.35 eV. Within 1.5 eV of the Fermi level it is lowest (0.32) at −1.05 eV.", "The remaining notes are on the crystal's structure and ground state.", "The crystal lies 35 meV per atom above another structure of this formula, one built by analogy with a form of ScPb, in space group I4_1/amd."]}, "run_times": {"this_property": ["Our DFT code, r²SCAN single point with density of states (4 atoms, 9×9×9 k-mesh, 4,624-point k-mesh for the density of states): 10 s on 16 vCPUs (Intel Xeon)."]}}